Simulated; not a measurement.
{"property": "how strain changes a hop's barrier", "host": "C54 TiSi2", "formula": "TiSi2", "defect": "an interstitial C", "symbol": "C_i", "method": "Plane-wave PAW DFT, in a supercell of 96 sites with 4×4×4 k-points, Methfessel–Paxton smearing of 0.2 eV and the defect's own symmetry, at 0 K and without vibrations, dispersion or spin–orbit coupling. The starts are the lowest form and the highest saddle of the lowest path for long-range travel that a search with elastic bands had found in r²SCAN, without strain and with an older build. PBEsol relaxed the atoms to 0.005 eV/Å without strain, and to 0.01 at each strain of the series. The saddle, to twice those forces, came from a minimum-mode search on 2×2×2 k-points that tested its curvature and order once but not its ends, and was mostly followed by relaxations across that mode and our own Newton steps along it. r²SCAN and RPBE each moved the atoms again, without strain. Each method has its own lattice and elastic constants, and its cutoff's middle is 390 eV in PBEsol, 450 eV in r²SCAN and 390 eV in RPBE. Each relaxed cell was searched for lower electronic states of that symmetry. A strained one starts from the unstrained structure and magnetic order, so another form may come lower under strain. Dipoles come from the stress less the perfect supercell's, averaged over the defect's own symmetry.", "known_error": "This kind missed its check against measurements. The main methods missed five measured migration volumes, all small and four of them in metals, by 93% of their mean size on average, and one in its sign. PBEsol came within 15% on average of ten activation volumes of diffusion in Cu, Ag, Au and Al, but those are mostly the vacancy's formation. Five interstitials' anisotropies at rest in bcc metals came within 4% on average, though four were measured only as one range. No compound or saddle's anisotropy was checked. The k-mesh suits the barrier and the migration volume, in which its error mostly cancels, but is coarse for each state's own relaxation volume and dipole. ", "definitions": "Strain and stress are positive in tension. The conventional cell's a lies along x and its b in the plane of x and y, and tensors are listed as xx, yy, zz, yz, xz and xy. The elastic dipole is minus the formation energy's slope in the strain, with the atoms' chemical potentials fixed. The relaxation volume is that energy's slope in the pressure, where 1 Å³ is 6.24 meV/GPa. It's the crystal's change of volume at a fixed number of sites. An atom's listed neighbours are only its nearest, and may leave out bonds that are over about a tenth longer. The barrier is the saddle's energy over the lowest form's, which needn't lie beside it, and leaves out the defect's formation. The migration dipole is the saddle's less the mean over the lowest form's orientations, and a positive migration volume means that pressure raises the barrier. Under biaxial strain the crystal is a film on the named plane with a free face, and under uniaxial stress a bar along the named direction with free sides, both by linear elasticity.", "notes": ["In this host the slopes under biaxial strain or uniaxial stress may depend on the k-mesh. In three of eight repeats on a finer k-mesh in non-cubic metals, a single defect's slope under biaxial strain or uniaxial stress moved by 12 to 17%, while its volume held.", "Another saddle on the path lay within 0.15 eV of this one, and could become the highest under strain.", "Another path's top lay within 0.15 eV of this saddle, and could come lower under strain.", "The series changes the barrier by more than the margin at which the search met another form. No such rival was strained, so at the larger strains this needn't be the barrier to travel.", "Without strain, one such path runs only along one line, or any equivalent one, and the search found none as low that spreads further.", "At a biaxial strain of -2% in PBEsol, the saddle may have changed its form, as an atom moved 0.48 Å and its energy is 24 meV higher than the stresses account for."], "host_crystal": {"space_group": "Fddd", "a_b_c_Å": {"PBEsol": [4.761, 8.179, 8.499], "r²SCAN": [4.779, 8.228, 8.52], "RPBE": [4.836, 8.321, 8.611]}, "volume_per_atom_Å3": {"PBEsol": 13.79, "r²SCAN": 13.96, "RPBE": 14.44}, "bulk_modulus_GPa": {"PBEsol": 151, "r²SCAN": 147, "RPBE": 133}, "elastic_constants_in_PBEsol_GPa": {"C11": 336, "C12": 31, "C13": 87, "C22": 338, "C23": 27, "C33": 428, "C44": 76, "C55": 111, "C66": 124}}, "lowest_form": {"structure_in_PBEsol": {"point_group_within_0.04_Å": "2", "in_words": "One C lies between the sites, with 4 Si at 1.92 to 2.00 Å and 4 Ti at 2.48 to 2.54 Å.", "nearest_atoms_Å": ["C 0.00 0.00 0.00", "Si -0.09 1.52 -1.17", "Si 0.09 -1.52 -1.17", "Si 1.26 0.76 1.36", "Si -1.26 -0.76 1.36", "Ti 2.29 0.00 -0.93", "Ti -2.29 0.00 -0.93", "Ti -1.15 1.96 1.15", "Ti 1.15 -1.96 1.15"]}, "Bader_charges_and_volumes_in_PBEsol": "C -2.56 e and 13.1 Å³; the perfect host's Si -0.54 e and 15.6 Å³; the perfect host's Ti +1.08 e and 10.2 Å³", "elastic_dipole_eV": {"PBEsol": [-1.8, -2.5, 13.9, 0.0, 0.0, -0.1], "r²SCAN": [-1.7, -3.1, 15.0, 0.0, 0.0, -0.7], "RPBE": [-1.2, -2.2, 13.5, 0.0, 0.0, -0.5]}, "relaxation_volume_Å3": {"PBEsol": 2.1, "r²SCAN": 2.1, "RPBE": 2.5}}, "saddle": {"structure_in_PBEsol": {"point_group_within_0.04_Å": "1", "in_words": "One C lies between the sites, with 3 Si at 1.87 to 2.04 Å, 1 Ti at 1.97 Å and 1 Ti at 2.26 Å. The host's other largest moves are Si by 0.45 Å.", "nearest_atoms_Å": ["C 0.00 0.00 0.00", "Si 0.62 1.63 0.66", "Si -0.57 -0.97 -1.56", "Ti 0.64 -1.75 0.64", "Si -1.93 -0.15 0.64", "Ti 1.70 0.47 -1.41"]}, "Bader_charges_and_volumes_in_PBEsol": "C -2.28 e and 12.6 Å³", "elastic_dipole_eV": {"PBEsol": [5.0, 14.0, 0.9, -1.0, 2.7, -3.2], "r²SCAN": [4.6, 14.2, 2.1, -1.4, 1.5, -4.2], "RPBE": [4.6, 12.8, 2.9, -0.4, 1.6, -3.7]}, "relaxation_volume_Å3": {"PBEsol": 8.0, "r²SCAN": 8.6, "RPBE": 9.0}}, "hop": {"largest_moves_between_its_ends": "C by (0.7, -0.5, 0.8) Å", "barrier_eV": {"PBEsol": 1.02, "r²SCAN": 1.01, "RPBE": 0.85}, "migration_dipole_eV": {"PBEsol": [6.8, 16.6, -13.0, -1.0, 2.7, -3.2], "r²SCAN": [6.3, 17.3, -12.9, -1.4, 1.5, -4.2], "RPBE": [5.8, 15.0, -10.6, -0.4, 1.6, -3.7]}, "migration_volume_Å3": {"PBEsol": 5.9, "r²SCAN": 6.5, "RPBE": 6.4}, "slopes_of_the_barrier": {"meV_per_%_of_biaxial_strain": {"(0 0 1)": {"PBEsol": -268, "r²SCAN": -269, "RPBE": -237}}, "meV_per_%_of_strain_under_uniaxial_stress": {"[1 0 0]": {"PBEsol": -81, "r²SCAN": -80, "RPBE": -69}}}, "classical_rates_with_an_assumed_prefactor_of_1e13_per_s": {"at_400_°C": {"log10_of_hops_per_s": {"PBEsol": 5.3, "r²SCAN": 5.4, "RPBE": 6.6}, "factor_at_1_GPa_of_pressure": {"PBEsol": 0.53, "r²SCAN": 0.5, "RPBE": 0.5}, "range_of_the_methods_in_decades": 1.3}}}, "agreement_of_the_methods": "Each of the defect's volumes and slopes has 3 methods. Of the 5 that aren't close to zero, they agree on every sign, and their range is a median 12% of the largest size.", "series_in_PBEsol": {"hydrostatic_pressure": {"volume_change_%": [-1.5, 0.0, 1.5], "pressure_GPa": [2.35, 0.0, -2.19], "lowest_form": {"mean_distance_from_C_to_its_4_nearest_Si_Å": [1.953, 1.96, 1.966]}, "saddle": {"mean_distance_from_C_to_its_3_nearest_Si_Å": [1.938, 1.943, 1.95]}, "barrier_eV": [1.107, 1.022, 0.94]}, "biaxial_strain_on_(0 0 1)": {"strain_%": [-2.0, -1.0, 0.0, 1.0, 2.0], "stress_GPa": [-7.89, -3.73, 0.0, 3.33, 6.28], "volume_change_per_unit_strain": 1.73, "lowest_form": {"mean_distance_from_C_to_its_4_nearest_Si_Å": [1.945, 1.952, 1.96, 1.967, 1.976]}, "saddle": {"mean_distance_from_C_to_its_3_nearest_Si_Å": [2.046, 1.947, 1.943, 1.949, 1.959]}, "barrier_eV": [1.686, 1.316, 1.022, 0.776, 0.572]}, "uniaxial_stress_along_[1 0 0]": {"strain_%": [-1.0, 0.0, 1.0], "stress_GPa": [-3.27, 0.0, 3.06], "volume_change_per_unit_strain": 0.73, "lowest_form": {"mean_distance_from_C_to_its_4_nearest_Si_Å": [1.958, 1.96, 1.962]}, "saddle": {"mean_distance_from_C_to_its_3_nearest_Si_Å": [1.938, 1.943, 1.949]}, "barrier_eV": [1.106, 1.022, 0.943]}}, "run_times": ["PBEsol relaxation and search for lower states of the perfect supercell, in the DFT code (96 atoms): 91 s on 32 vCPUs (AMD EPYC).", "PBEsol relaxation and search for lower states, in the DFT code (97 atoms): 293 s on 32 vCPUs (AMD EPYC).", "PBEsol relaxations and searches for lower states under strain of the perfect supercell, in the DFT code, 3 runs (96 atoms): 197 to 378 s each on 32 vCPUs (AMD EPYC).", "PBEsol relaxations and searches for lower states under strain, in the DFT code, 3 runs (97 atoms): 448 to 1,239 s each on 32 vCPUs (AMD EPYC).", "PBEsol saddle search, in the DFT code (97 atoms): 202 s on 32 vCPUs (AMD EPYC).", "PBEsol saddle search and search for lower states, in the DFT code (97 atoms): 1,099 s on 32 vCPUs (Intel Xeon).", "PBEsol saddle searches and searches for lower states under strain, in the DFT code, 3 runs (97 atoms): 517 to 4,031 s each on 32 vCPUs (AMD EPYC).", "r²SCAN relaxation and search for lower states of the perfect supercell, in the DFT code (96 atoms): 160 s on 32 vCPUs (AMD EPYC).", "r²SCAN relaxation and search for lower states, in the DFT code (97 atoms): 410 s on 32 vCPUs (AMD EPYC).", "r²SCAN saddle search and search for lower states, in the DFT code (97 atoms): 917 s on 32 vCPUs (Intel Xeon).", "RPBE relaxation and search for lower states of the perfect supercell, in the DFT code (96 atoms): 89 s on 32 vCPUs (AMD EPYC).", "RPBE relaxation and search for lower states, in the DFT code (97 atoms): 249 s on 32 vCPUs (AMD EPYC).", "RPBE saddle search and search for lower states, in the DFT code (97 atoms): 458 s on 32 vCPUs (AMD EPYC)."]}